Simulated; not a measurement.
{"formula": "Ta2AlC", "space_group": "P6_3/mmc", "property": "the elastic constants, and the bulk, shear and Young's moduli", "method": {"name": "small strains, starting from the crystal as relaxed in PBEsol", "program": "our DFT code", "run_in": "PBEsol", "as_run": ["Our DFT code strained the relaxed crystal, in PBEsol."], "in_general": "The cell is strained slightly along each independent direction, its atoms are relaxed, and the elastic constants are read from the stresses, in the ground state's own method and magnetic order. The moduli are Hill's means for a dense polycrystal at 0 K. They say how a perfect crystal gives at first, and nothing of when it yields or breaks. Our DFT code, VASP or ABINIT gives the forces and stresses, and our own scripts fit the constants to them. Outside our DFT code they also relax the atoms, and they correct VASP's stress for its cutoff."}, "notes": ["Our DFT code strained the relaxed crystal, in PBEsol."], "values": {"bulk_modulus_in_GPa": 205, "shear_modulus_in_GPa": 131, "Young's_modulus_in_GPa": 323}, "structure": {"cell": {"a": 3.067, "c": 13.863}, "sites": [["Ta", "4f", "1/3", "2/3", 0.5899], ["Al", "2c", "1/3", "2/3", 0.25], ["C", "2a", 0, 0, 0]], "relaxed_in": "PBEsol", "starting_structure": "a calculated one from the Materials Project"}, "notes_on_the_results": {"notes": ["Elastic constants in GPa (atoms relaxed under strains of about 2%, x along a and y in the plane of a and b): C₁₁ = 360, C₁₂ = 122, C₁₃ = 135, C₃₃ = 342, C₄₄ = 160.", "A polycrystal, by Hill's mean: bulk modulus 205 GPa, shear modulus 131 GPa, Young's modulus 323 GPa, Poisson's ratio 0.24."]}, "run_times": {"this_calculation": ["Our DFT code, PBEsol relaxation in a fixed cell for the elastic constants, 4 runs (8 atoms, 2,420 k-points): from 6 s to 32 s (both of those: 4 steps) on 16 vCPUs (AMD EPYC), summing to 74 s."]}}